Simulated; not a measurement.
{"formula": "Nb2MnPt3", "space_group": "Cmmm", "property": "electric field gradients and quadrupole couplings", "method": {"name": "r²SCAN", "program": "our DFT code", "known_error": "In our tests on 74 crystals, none a known magnet or with a U, 83 quadrupole couplings lay typically 10% from the measured ones, but small ones can be far off, and in four salts with nearly degenerate d orbitals Fe's Mössbauer splittings were mostly 1.6 to 3 times too large."}, "notes": ["The gradients are for atoms at rest. Vzz is the tensor's principal value of largest size. A coupling is the size of eQVzz/h, for the isotope's tabulated quadrupole moment Q (Stone, IAEA, INDC(NDS)-0833, 2021). A site's number counts its element's sites in the structure's order. The gradients are calculated with harder PAW data than usual, which can change the gradients at elements other than Pt by about a tenth.", "Spin–orbit coupling is left out, which can move the gradients at and beside Pt. In our tests it moved some heavy elements' by next to nothing, and Bi's in Bi₂Se₃ by over half.", "The gradients are those of the magnetic state, whose order, uneven filling of the orbitals or slight distortion can give a site a gradient or an asymmetry that the structure's symmetry forbids. Where it makes a site's atoms differ, the largest is given. An NQR line leaves out the hyperfine field of that order, which would split it.", "The remaining notes are on the crystal's structure and ground state.", "r²SCAN can give a metal moments that are too large, or that the real one lacks, and can choose the wrong order."], "caution": "Some of these results are doubtful; see the notes after them.", "structure": {"cell": {"a": 3.956, "b": 11.855, "c": 4.007}, "sites": [["Nb", "4i", 0, 0.334, 0], ["Mn", "2a", 0, 0, 0], ["Pt", "2c", 0.5, 0, 0.5], ["Pt", "4j", 0, 0.1655, 0.5]], "relaxed_in": "r²SCAN", "starting_structure": "a calculated one from the Alexandria database"}, "values": {"sites": {"Nb": {"Vzz_1e21_V_per_m2": -0.91, "asymmetry": 0.36, "isotope": "93Nb", "quadrupole_coupling_size_MHz": 7.04, "highest_NQR_line_MHz": 1.16}, "Mn": {"Vzz_1e21_V_per_m2": -0.28, "asymmetry": 0.22, "isotope": "55Mn", "quadrupole_coupling_size_MHz": 2.24, "highest_NQR_line_MHz": 0.667}}}, "ground_state": {"method": "r²SCAN", "program": "our DFT code", "energy_above_hull_meV_per_atom": 106, "magnetic_order": "antiferromagnetic"}, "notes_on_the_results": {"notes": ["At Pt2, a coarser mesh of k-points changes the gradient by 9%.", "By Löwdin's projections, Pt1's d orbitals hold 8.92 electrons, and dxy + dx²−y² − (dxz + dyz)/2 − dz² is −0.03, with z along the axis of Vzz; Pt2's d orbitals hold 8.87 electrons, and dxy + dx²−y² − (dxz + dyz)/2 − dz² is +0.05, with z along the axis of Vzz. These counts move charge from anions to cations, so they compare only between sites with like neighbours, and to about 0.03 electron. A positive imbalance makes Vzz more positive, but uneven p orbitals, which aren't counted, often outweigh it.", "The gradient at Pt1 and Pt2 is what is left of large parts that cancel. In our repeats of gradients over 0.3 × 10²¹ V/m² that passed our other checks, our DFT code's and VASP's sizes differed by over a quarter at 3 of 36 sites of Pd and 12 of 55 of Pt.", "At Nb and Mn, a coarser mesh of k-points may change the gradient by up to a quarter, or by 0.04 × 10²¹ V/m² where it is small."]}, "run_times": {"this_property": ["Our DFT code, r²SCAN single point with electric field gradients, 2 runs (12 atoms, spin-polarised, 800 eV cutoff): 68 s (960 k-points) and 79 s (486 k-points) on 16 vCPUs.", "Our DFT code, r²SCAN single point (12 atoms, 486 k-points, spin-polarised): 58 s on 16 vCPUs (Intel Xeon).", "Together these used 55 vCPU-minutes."]}}